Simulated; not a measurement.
{"formula": "Nb2Mn3Ni", "space_group": "R-3m", "property": "magnetocrystalline anisotropy and orbital moments", "method": {"name": "r²SCAN with spin–orbit coupling, in the projected form, by second variation, summed by tetrahedra, without the spins' canting", "program": "dft", "known_error": "On 20 ferromagnetic metals in our tests, given their measured structures and orders, it had the measured easy direction for 16 and the anisotropy constant within a factor of two for 10, but another order can reverse its sign. r²SCAN has no unique form for spins that can tilt. On 60 random magnets with small cells, in the DFT code but with smearing, older PAW data and coarser k-meshes, the spin–orbit part in its multicollinear form, which we trust less, differed from the projected form's by a median of 21%, and had the other sign for 6."}, "notes": ["The anisotropy is for 0 K, and includes the dipolar energy. We haven't tested the orbital moments against measurements.", "The remaining notes are on the crystal's structure and ground state.", "A non-collinear magnetic order, of which none was calculated, may be lower.", "r²SCAN can give a metal moments that are too large, or that the real one lacks, and can choose the wrong order.", "r²SCAN's large moments on Mn made several metals' volumes over 5% too large in our tests."], "caution": "The crystal's structure or ground state is in some doubt; see the notes after the results.", "structure": {"cell": {"a": 4.958, "c": 12.011}, "sites": [["Nb", "6c", 0, 0, 0.376], ["Mn", "9d", 0.5, 0, 0.5], ["Ni", "3a", 0, 0, 0]], "relaxed_in": "r²SCAN", "starting_structure": "a calculated one from the Alexandria database"}, "values": {"anisotropy_constant_MJ_per_m3": 1.3, "anisotropy_energy_meV_per_magnetic_atom": 0.23, "easy_axis": "[−0.38 −0.76 1]", "hard_axis": "a", "direction_is_clear_of_the_k_point_error": true, "orbital_moments_μB": {"spins along [−0.38 −0.76 1]": {"Nb": -0.006, "Mn": 0.007, "Ni": 0.012}, "spins along [0.50 1 0.10]": {"Nb": -0.007, "Mn": 0.008, "Ni": 0.009}}}, "ground_state": {"method": "r²SCAN", "program": "dft", "energy_above_hull_meV_per_atom": null, "magnetic_order": "antiferromagnetic"}, "notes_on_the_results": {"notes": ["In the calculated order, spins are opposed in 2/3 of the Mn–Mn pairs at 2.48 Å. The real crystal's pattern can be another.", "Spin–orbit coupling is added to the collinear state by second variation. In r²SCAN the spin moments within atomic spheres are Nb ±0.26; Mn ±3.04 and ±2.99; Ni ±0.10 μB.", "The easiest direction is [−0.38 −0.76 1]. Spins along [0.50 1 0.10] cost 0.230 meV per magnetic atom more, and along a, the hardest, 0.238. The barrier between the first two is K = 1.30 MJ/m³, to within about 0.03 from the k-points and how they are summed. The order has less symmetry than the crystal, and this is for the domain whose spins are reversed by the shortest step along [211] and kept by that along [1 2 −1].", "In meV per magnetic atom, the energy along [0.50 1 0.10] less that along [−0.38 −0.76 1] is made of +0.204 from spin–orbit coupling in second variation with smearing, +0.011 from removing the smearing and +0.015 from the dipolar fields between the atoms (without a sample's shape). Half the change in each element's spin–orbit energy is Nb +0.168, Mn +0.024, Ni +0.010. That splits what two elements cause together equally between them, and would add up to the first part if second order were exact.", "Orbital moments are means over a site's atoms, projected on orthogonalised (Löwdin) atomic orbitals, in second variation, and positive where parallel to the atom's spin.", "The dipolar part is summed over the spin density of the run without spin–orbit coupling. It leaves out each atom's field on itself, taking an atom to be all the points that lie nearest to it. With touching spheres as the atoms, it would be +0.017 meV per magnetic atom, in place of +0.015.", "In its projected form, r²SCAN sees the spin density only along the direction that is being tested, so a tilt of the spins away from that direction has no exchange field. Symmetry lets the spins cant when they lie along some of these directions. The projected form leaves out the energy of that canting, which can exceed the whole anisotropy, and reverse its sign.", "The finest k-mesh has 1,728 points. The directions' energies are summed on it by tetrahedra, which have no smearing but converge more slowly with the k-mesh. The density, the spin and orbital moments and the elements' shares have a Gaussian smearing of 0.1 eV. The PAW data and the cutoff, of 528 eV, are the defaults of the DFT code.", "The remaining notes are on the crystal's structure and ground state.", "In its magnetic order, a distortion strains the crystal by up to 0.6% and shifts atoms by up to 0.09 Å, which is averaged out in the structure that is given.", "The energy above the hull isn't given."]}, "run_times": {"this_property": ["r²SCAN single point (12 atoms, 216 k-points, spin-polarised): 32 s on 8 vCPUs (Intel Xeon).", "NumPy and SciPy, dipolar sum over the spin density: 4 s on 8 vCPUs (Intel Xeon).", "r²SCAN single point with force-theorem magnetic anisotropy, continued from the converged state (12 atoms, 216 k-points, 1,728-point k-mesh for the non-self-consistent bands, spin-polarised): 8.8 min on 8 vCPUs (Intel Xeon).", "Together these used 75 vCPU-minutes."]}}